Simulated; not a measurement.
{"formula": "Ni3Al", "space_group": "Pm-3m", "property": "relaxed structure and ground state", "method": {"name": "optB88-vdW", "program": "VASP 6.6.1", "in_general": "The crystal is relaxed with density functional theory in VASP, a plane-wave PAW code, using optB88-vdW, a nonlocal van der Waals functional, with spin. DFT starts from a learned potential's guess (PET-MAD or PET-OMat) where that lies near the starting structure, and from the starting structure too where the guess goes far. A few collinear magnetic orders are tried wherever a moment survives, and the relaxation keeps the starting symmetry unless such an order lowers it. All this is at 0 K, for perfectly ordered crystals, without zero-point energy, spin–orbit coupling or a Hubbard U. VASP gives the energies, forces and stresses, and our own optimiser moves the atoms and the cell, with the stress corrected for the finite cutoff.", "caveats": ["This functional's exchange is a GGA's, which makes a magnetic insulator's gap far too narrow, or closes it. In our test rev-vdW-DF2 gave NiCl₂ 1.0 eV, where HSE06 gave 4.2."]}, "notes": ["This functional's exchange is a GGA's, which makes a magnetic insulator's gap far too narrow, or closes it. In our test rev-vdW-DF2 gave NiCl₂ 1.0 eV, where HSE06 gave 4.2."], "caution": "Some of these results are doubtful; see the notes after them.", "values": {"volume_Å3_per_atom": 11.28, "density_g_per_cm3": 7.47, "formation_energy_eV_per_atom": -0.439, "band_gap_eV": 0.0, "magnetic_order": "ferromagnetic", "net_spin_moment_μB_per_formula_unit": 0.71, "largest_atomic_spin_moment_μB": 0.26}, "structure": {"cell": {"a": 3.56}, "sites": [["Ni", "3c", 0, 0.5, 0.5], ["Al", "1a", 0, 0, 0]], "relaxed_in": "optB88-vdW", "starting_structure": "a calculated one from the Materials Project", "before_relaxation": {"space_group": "Pm-3m", "cell": {"a": 3.523}, "sites": [["Ni", "3c", 0, 0.5, 0.5], ["Al", "1a", 0, 0, 0]]}}, "notes_on_the_results": {"notes": ["Relaxed Ni₃Al: space group Pm-3m, 4 atoms in the primitive cell, 11.28 Å³ per atom, 7.47 g/cm³", "Neighbours: Ni has 8 Ni at 2.52 Å and 4 Al at 2.52 Å [cuboctahedron]. Al has 12 Ni at 2.52 Å [cuboctahedron]. The shortest Al–Al distance is 3.56 Å.", "Formation energy: −0.439 eV per atom, from ferromagnetic fcc Ni (space group Fm-3m) and fcc Al (space group Fm-3m).", "Magnetism: ferromagnetic, with a net moment of 0.71 μB per formula unit (μ₀M = 0.184 T). The moments within atomic spheres, whose radii are about 0.4 of each atom's shortest bond and so grow with it, are Ni 0.26 μB. DFT often gives a metal weak moments that the real one lacks, so these may not be real.", "This is the lowest state found from seven collinear starts. On the structure relaxed from parallel spins, rougher runs with fewer k-points give the states these energies in meV per Ni: parallel, 0; no moments, +6.1. With each relaxed and with the full k-points, the best other state lies 5.8 meV per Ni higher.", "Band gap (optB88-vdW): none, so it is a metal. The density of states at the Fermi level, averaged over about 0.1 eV, is 0.86 per eV per atom. Its spin polarisation is 60%, in favour of the minority spin."]}, "run_times": {"this_calculation": ["VASP, optB88-vdW single point, 10 runs (light settings): from 16 s (4 atoms, 500 k-points) to 96 s (8 atoms, 432 k-points, spin-polarised) on 16 vCPUs, summing to 8.8 min.", "The learned potential PET-OMat, finite-difference Hessian to precondition DFT's relaxation, 3 runs (4 atoms): 6 to 8 s each on 4 vCPUs (AMD EPYC), summing to 21 s.", "VASP, optB88-vdW relaxation, 3 runs (4 atoms, 3 steps): from 68 s (500 k-points, spin-polarised) to 2.5 min (2,916 k-points, spin-polarised) on 16 vCPUs, summing to 5.3 min.", "VASP, optB88-vdW single point with band energies (4 atoms, 2,916 k-points, bands at 118 k-points, spin-polarised): 1.8 min on 16 vCPUs (Intel Xeon).", "Together these used 4.3 vCPU-hours."]}}